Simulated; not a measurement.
{"formula": "La4FeSn", "space_group": "Immm", "property": "electric field gradients and quadrupole couplings", "method": {"name": "r²SCAN", "program": "dft", "known_error": "In our tests on 74 crystals, none a known magnet or with a U, 83 quadrupole couplings lay typically 10% from the measured ones, but small ones can be far off, and in four salts with nearly degenerate d orbitals Fe's Mössbauer splittings were mostly 1.6 to 3 times too large."}, "notes": ["The gradients are for atoms at rest. Vzz is the tensor's principal value of largest size. A coupling is the size of eQVzz/h, for the isotope's tabulated quadrupole moment Q (Stone, IAEA, INDC(NDS)-0833, 2021). A site's number counts its element's sites in the structure's order.", "Spin–orbit coupling is left out, which can move the gradients at and beside Sn. In our tests it moved some heavy elements' by next to nothing, and Bi's in Bi₂Se₃ by over half.", "The gradients are those of the magnetic state, whose order, uneven filling of the orbitals or slight distortion can give a site a gradient or an asymmetry that the structure's symmetry forbids. Where it makes a site's atoms differ, the largest is given. An NQR line leaves out the hyperfine field of that order, which would split it.", "The remaining notes are on the crystal's structure and ground state.", "r²SCAN puts the magnetic metals Cr, Fe and Co too low in energy beside many of their compounds, so one that has been made can seem unstable, most of all where that element is among its competing phases.", "r²SCAN can give a metal moments that are too large, or that the real one lacks, and can choose the wrong order."], "caution": "Some of these results are doubtful; see the notes after them.", "structure": {"cell": {"a": 6.189, "b": 7.351, "c": 16.01}, "sites": [["La", "4g", 0, 0.2776, 0], ["La", "4i", 0, 0, 0.1921], ["La", "8l", 0, 0.2366, 0.3799], ["Fe", "4e", 0.3112, 0, 0], ["Sn", "4j", 0.5, 0, 0.3054]], "relaxed_in": "r²SCAN", "starting_structure": "a calculated one from the Alexandria database"}, "values": {"sites": {"La1": {"Vzz_1e21_V_per_m2": -11.7, "asymmetry": 0.28, "Vzz_axis": "along c", "isotope": "139La", "quadrupole_coupling_size_MHz": 58.5, "highest_NQR_line_MHz": 12.4}, "La2": {"Vzz_1e21_V_per_m2": -8.69, "asymmetry": 0.43, "Vzz_axis": "along a", "isotope": "139La", "quadrupole_coupling_size_MHz": 43.3, "highest_NQR_line_MHz": 9.1}, "La3": {"Vzz_1e21_V_per_m2": 3.22, "asymmetry": 0.11, "Vzz_axis": "at 27° to its shortest bond (to Fe)", "isotope": "139La", "quadrupole_coupling_size_MHz": 16.0, "highest_NQR_line_MHz": 3.43}, "Fe": {"Vzz_1e21_V_per_m2": 2.44, "asymmetry": 0.71}, "Sn": {"Vzz_1e21_V_per_m2": -5.12, "asymmetry": 0.55}}}, "ground_state": {"method": "r²SCAN", "program": "dft", "energy_above_hull_meV_per_atom": 89, "magnetic_order": "ferromagnetic", "kind_of_order_is_decided_in_this_method": false}, "notes_on_the_results": {"notes": ["At Fe and Sn, a coarser mesh of k-points may change the gradient by up to a quarter, or by 0.04 × 10²¹ V/m² where it is small.", "The remaining notes are on the crystal's structure and ground state.", "The crystal's relaxation moved far from the starting structure.", "The crystal's relaxation began in space group C2/m with 12 atoms in the primitive cell, and ended within 0.03 Å of the higher symmetry of space group Immm.", "The magnetic order is undecided, since the lowest states are too close to rank with confidence."]}, "run_times": {"this_property": ["r²SCAN single point with electric field gradients, 2 runs (12 atoms, spin-polarised): 84 s (243 k-points) and 3.6 min (576 k-points) on 16 vCPUs (AMD EPYC)."]}}